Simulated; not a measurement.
{"series": "Knocking Al, kicked with one shared ligand, off bare Al(111), along the normal, after a modification (9 in the cell, or 10.9 per nm²)", "what_changes": "the modifier, and with it the site", "about": "These values are gathered from the members' own records, and the series may have further members that aren't given here. A pair of members is compared in the methods that have both. The methods disagree on it if two put it in opposite orders, each by more than any stated margin, and it's otherwise too close to tell if one is within that margin. Signs are counted likewise. A percentage is null where the mean size is within the margin. Agreement between methods doesn't show that they're right.", "quantities": [{"quantity": "the least kick that takes it off, in eV", "methods_and_checks": ["Molecular dynamics in r²SCAN in VASP, on few k-points, with each threshold found to within 3%. Where surfaces are compared, each has one site, chosen for its few bonds to the host, and beside a foreign atom if any is. It needn't be the easiest site. A group's atoms all get the same velocity, and the threshold for a recoil of just one of them could be quite different. A sample was searched again in other functionals. Three thresholds in r²SCAN were checked against electron-beam damage. A threshold's largest part is the energy to free an atom, which was checked by 24 elements' cohesive energies, without zero-point or spin–orbit terms. In r²SCAN those are a mean of 0.36 eV (6%) off, and the differences between elements 0.51 eV (25%), of which 94% have the right sign. The three thresholds meet the marks that were set beforehand, but those differences miss theirs, of 20%, so a comparison between elemental solids is rough."], "members": [{"member": "added Cl: AlCl from atom 53, with 8 bonds to Al", "r²SCAN": 3.06}, {"member": "added F: AlF from atom 54, with 7 bonds to Al", "note": "It probably has to squeeze past another atom.", "r²SCAN": 4.26}]}, {"quantity": "the frozen removal energy, in eV", "methods_and_checks": ["In VASP, on few k-points. The energy to take the kicked atoms far away with every atom frozen, theirs and the slab's, as single points on the r²SCAN structure. The slab and the free atoms are each neutral, and each the lowest that a few starting spins led to. The other methods start from r²SCAN's electronic states, and only rVV10 has long-range dispersion. Nothing relaxes, so it's more than a desorption energy. It can't be measured."], "members": [{"member": "added Cl: AlCl from atom 53, with 8 bonds to Al", "r²SCAN": 2.52, "r²SCAN+rVV10": 2.85, "PBEsol": 2.64, "RPBE": 1.62}, {"member": "added F: AlF from atom 54, with 7 bonds to Al", "r²SCAN": 4.59, "r²SCAN+rVV10": 4.8, "PBEsol": 4.42, "RPBE": 3.52}], "agreement": {"margin": 0.1, "all methods": {"on_each_member's_sign": {"agree": 2, "disagree": 0}, "on_each_pair's_order": {"agree": 1, "disagree": 0}}, "r²SCAN+rVV10 against r²SCAN": {"on_each_member's_sign": {"agree": 2, "disagree": 0}, "on_each_pair's_order": {"agree": 1, "disagree": 0}, "mean_difference": 0.27, "mean_absolute_difference_as_percent_of_the_mean_size": 7.6, "mean_absolute_difference_in_changes_between_members_as_percent_of_their_mean_size": 5.8}, "PBEsol against r²SCAN": {"on_each_member's_sign": {"agree": 2, "disagree": 0}, "on_each_pair's_order": {"agree": 1, "disagree": 0}, "mean_difference": -0.025, "mean_absolute_difference_as_percent_of_the_mean_size": 4.1, "mean_absolute_difference_in_changes_between_members_as_percent_of_their_mean_size": 14.0}, "RPBE against r²SCAN": {"on_each_member's_sign": {"agree": 2, "disagree": 0}, "on_each_pair's_order": {"agree": 1, "disagree": 0}, "mean_difference": -0.985, "mean_absolute_difference_as_percent_of_the_mean_size": 27.7, "mean_absolute_difference_in_changes_between_members_as_percent_of_their_mean_size": 8.2}}}]}